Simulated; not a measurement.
{"step": "CH3OH* → CH3O* + H*", "covered_by": "PF3*, 4 in the cell, or 3.6 a nm²", "face": "Mo(110)", "about": "Part of a network of reactions for the thermal atomic layer deposition of Mo on itself. The slab was cut from the crystal at rev-vdW-DF2's lattice (a = 3.149 Å), and is 6.7 Å thick, with its lowest 50% of atoms held. In rev-vdW-DF2's tests of this slab with Cl, CO and an adatom, a finer k-mesh than the energies' moved an energy of adsorption by up to 0.03 eV (1.5%), a wider cell (where the site was the same) by 0.02 eV (0.8%), and more held layers by 0.02 eV (0.9%), where the percentages are of those energies' mean size. ", "method": "Plane-wave PAW DFT in our DFT code. rev-vdW-DF2 made the structures and vibrations, from starts that learned potentials proposed, and r²SCAN+rVV10, optB88-vdW and RPBE are single points on those structures. optB88-vdW is close kin to rev-vdW-DF2, so their agreement shows little. RPBE has no dispersion, so it binds large fragments too weakly, to the slab and to each other. A star marks what is adsorbed. Energies are electronic, with no zero-point energy unless they say so. PET-MAD ran with D3 dispersion. The slab is Mo64, with its lowest 32 atoms held, in a cell of 1.12 nm² by 22.5 Å, with a dipole correction. Its k-mesh is 2×2 shifted for structures and 3×3 for energies, which are extrapolated from a Gaussian smearing of 0.2 eV. Each energy had a search for lower electronic states. rev-vdW-DF2's also tested for a magnet, and the other methods have spin only where it found one. In a bond or a structure the slab's atoms are marked (s) and the layer's (l), and z is from the slab's highest atom under the layer alone. Atoms count as bonded within 1.22 times the sum of their covalent radii plus 0.1 Å, and hollows of different stacking aren't told apart. Wavenumbers are with the slab held still, so by the reduced mass the stretch of a bond to one of its atoms is too low, by up to about half where that atom is much the lighter. The layer is held still too, so the stretch of a heavy atom's bond to one of its light atoms can be several times too low. The layer's copies are spectators, and whatever the equation names is added to them. Every structure has that same count, which stay whole on the slab but are arranged anew, and its energy is taken against the layer alone, as its own search arranged it, which needn't be the lowest way. What is added can squeeze the spectators into the rest of a small cell, which can cost more than on a wide face at this coverage. Only a metal atom that is added, bare or in a complex, may bond to spectators, and not if one of its ligands is their like. Any other bond to one counts as another species, and so as another step. Whether such a layer would form, or last at a process's temperature, isn't tested here. Each reactant and product is at its lowest found, in a cell of its own with the whole layer.", "the_layer_alone_in_rev-vdW-DF2": {"copies_by_their_bonds": {"P to 2 Mo": 4}}, "search": "The learned potential PET-MAD began 18 scans and 40 guesses with the bonds half made, tried tops in 80 further arrangements of the spectators, and refined the lowest. DFT tried 3 of its lowest paths, and a lower one may exist. Moves between sites, of the spectators too, are taken to be faster than the step.", "known_errors": ["Against 15 barriers of small molecules on Ru, Rh, Ir and NiAl, derived from measurements (three are those of functionals that match molecular beams, one of them RPBE), the mean absolute error was 0.41 eV (46% of the mean size) in rev-vdW-DF2, 0.50 (55%) in r²SCAN+rVV10, 0.35 (39%) in optB88-vdW and 0.16 (18%) in RPBE. On average rev-vdW-DF2 put the 7 from the gas 0.56 eV (77%) too low, the 5 splittings on the surface 0.29 eV (31%) too low and the 3 recombinations 0.28 eV (22%) too high. In rev-vdW-DF2, 29 differences between them of over 0.2 eV (0.87 on average) were 58% off, and 86% had the right sign. So rev-vdW-DF2 missed our pass mark (0.2 eV and 25%, with differences under 50% off and 85% right in sign). RPBE met it. Trends between faces are barely tested. No measured case had a halogen, a precursor or a large ligand, or was on Mo or a silicide.", "That check is of clean faces. Among spectators only two values were checked, water's binding among O on Ru and CO's barrier to burning among O on Rh (with 0.44 of a layer, against the measured 0.5), and the mean absolute error was 0.18 eV (20% of the mean size) in rev-vdW-DF2, 0.33 (37%) in r²SCAN+rVV10, 0.18 (21%) in optB88-vdW and 0.27 (30%) in RPBE. These are too few for a pass.", "A lower arrangement may exist. A fragment that is no step's reactant has seldom had such a start.", "Of 161 random states and tops on covered faces, a search twice as long from another seed found one lower by over 0.1 eV for 29 (18%), by 1.12 eV at most, and only a higher one for 25. It found one for 1 of the 2 that had none.", "In 14 random cases with no spin in the narrower cells, VASP's r²SCAN+rVV10 gave the saddles' heights over their two ends within 0.008 eV of this program's on average (1.0% of their mean size), and 0.04 eV at worst."], "outcome": "The top is a saddle that was converged on DFT's forces, with a negative curvature along its mode. DFT relaxations from its two sides gave the structures before and after it. Those could stop at 0.05 eV/Å, so either may be a shelf and no true minimum.", "top_above_the_reactants_eV": {"covered": {"rev-vdW-DF2": 0.44, "r²SCAN+rVV10": 0.51, "optB88-vdW": 0.48, "RPBE": 0.42, "range": "0.09 eV, 19% of their mean size (0.07 eV without RPBE)"}, "clean": {"rev-vdW-DF2": 0.25, "r²SCAN+rVV10": 0.25, "optB88-vdW": 0.28, "RPBE": 0.41}}, "top_above_the_free_molecule_eV": {"covered": {"rev-vdW-DF2": -0.76, "r²SCAN+rVV10": -0.8, "optB88-vdW": -0.8, "RPBE": -0.01, "range": "0.79 eV, 133% of their mean size (0.04 eV without RPBE)", "signs": "too near zero to tell"}, "clean": {"rev-vdW-DF2": -0.6, "r²SCAN+rVV10": -0.72, "optB88-vdW": -0.59, "RPBE": 0.13}}, "top_above_the_products_eV": {"covered": {"rev-vdW-DF2": 1.84, "r²SCAN+rVV10": 1.97, "optB88-vdW": 1.84, "RPBE": 1.65, "range": "0.32 eV, 18% of their mean size (0.13 eV without RPBE)"}, "clean": {"rev-vdW-DF2": 1.82, "r²SCAN+rVV10": 1.94, "optB88-vdW": 1.86, "RPBE": 1.7}}, "reaction_energy_eV": {"covered": {"rev-vdW-DF2": -1.4, "r²SCAN+rVV10": -1.46, "optB88-vdW": -1.36, "RPBE": -1.23, "range": "0.23 eV, 17% of their mean size (0.10 eV without RPBE)", "signs": "agree"}, "clean": {"rev-vdW-DF2": -1.57, "r²SCAN+rVV10": -1.69, "optB88-vdW": -1.58, "RPBE": -1.29}}, "rise_of_the_top_from_the_clean_face_eV": {"rev-vdW-DF2": -0.16, "r²SCAN+rVV10": -0.08, "optB88-vdW": -0.21, "RPBE": -0.14, "range": "0.13 eV, 88% of their mean size (0.13 eV without RPBE)", "signs": "agree"}, "rates": {"about": "By transition-state theory, at kT/h over the highest in free energy of the top and the two sides, with no tunnelling, diffusion or count of equivalent paths. Where two fragments meet, a constant is per site, and is to be multiplied by both coverages. The adsorbate's atoms vibrate harmonically on a rigid slab, with imaginary modes and those under 50 cm⁻¹ raised to that, which understates the entropy of what is loosely bound. They leave out the layer's own vibrations and the entropy of its arrangements.", "°C": [200, 300, 400], "forward": {"rev-vdW-DF2_zero_point_change_to_the_top_eV": -0.21, "rev-vdW-DF2_prefactor_over_the_top_at_300_°C_per_s": "9.6e+12", "log10_rate_constant_per_s": {"rev-vdW-DF2": [10.4, 10.9, 11.3], "r²SCAN+rVV10": [9.7, 10.3, 10.8], "optB88-vdW": [10.0, 10.6, 11.0], "RPBE": [10.6, 11.1, 11.4], "range": [0.9, 0.8, 0.6], "range_without_RPBE": [0.7, 0.6, 0.5]}}, "backward": {"rev-vdW-DF2_zero_point_change_to_the_top_eV": -0.07, "rev-vdW-DF2_prefactor_over_the_top_at_300_°C_per_s": "3.6e+13", "log10_rate_constant_per_s": {"rev-vdW-DF2": [-5.4, -2.0, 0.4], "r²SCAN+rVV10": [-6.8, -3.2, -0.6], "optB88-vdW": [-5.3, -1.9, 0.4], "RPBE": [-3.4, -0.3, 1.8], "range": [3.4, 2.9, 2.4], "range_without_RPBE": [1.5, 1.3, 1.0]}}, "from_the_gas": {"about": "Of an ideal gas that is trapped at every collision, and then either leaves or takes this step, on 15 sites a nm². It assumes a free way to where the path begins, which may be a ready hole in the layer, so the real chance may be orders of magnitude lower.", "collisions_per_site_and_s_at_10_Pa": [14000.0, 13000.0, 12000.0], "log10_chance_per_collision_if_the_way_in_is_free": {"rev-vdW-DF2": [0.0, 0.0, 0.0], "r²SCAN+rVV10": [0.0, 0.0, 0.0], "optB88-vdW": [0.0, 0.0, 0.0], "RPBE": [-2.7, -2.8, -2.8], "range": [2.7, 2.8, 2.8], "range_without_RPBE": [0.0, 0.0, 0.0]}}}, "in_rev-vdW-DF2": {"apart": {"CH3OH*": "O to 1 Mo", "CH3O*": "O to 3 Mo", "H*": "H to 3 Mo"}, "along_the_path": {"before": {"eV_against_the_top_on_the_structures_mesh": -0.24, "parting_O5–H6_Å": 0.99, "bonded": "O to 2 Mo"}, "top": {"eV_against_the_top_on_the_structures_mesh": 0.0, "parting_O5–H6_Å": 1.21, "bonded": "O to 2 Mo; H to 1 Mo"}, "after": {"eV_against_the_top_on_the_structures_mesh": -1.69, "parting_O5–H6_Å": 2.75, "bonded": "O to 3 Mo; H to 3 Mo"}}, "at_the_top": {"bonds_to_the_slab_Å": {"O5–Mo(s)": [2.24, 2.3], "H6–Mo(s)": [2.16]}, "own_bonds_Å": {"C1–H2": 1.1, "C1–H3": 1.1, "C1–H4": 1.1, "C1–O5": 1.47, "O5–H6": 1.21}, "bader_charge_e": -0.31, "bader_charges_e": {"C1": 0.41, "H2": 0.05, "H3": 0.06, "H4": 0.06, "O5": -1.08, "H6": 0.18}, "work_function_eV": {"the_layer_alone": 5.43, "with_it": 5.25}, "wavenumbers_cm-1": "1224i 98 117 138 198 266 318 752 895 1087 1122 1261 1407 1427 1434 2972 3067 3070", "to_the_nearest_spectators_Å": ["H3–F(l) 2.48", "H2–F(l) 2.75", "H4–F(l) 2.76"], "structure_Å": "C1 0.00 0.00 3.14; H2 1.03 0.29 3.40; H3 -0.35 -0.83 3.77; H4 -0.68 0.86 3.24; O5 -0.04 -0.44 1.74; H6 0.60 -1.43 1.45; Mo(s) 1.37 -0.06 -0.03; Mo(s) -1.41 -0.01 0.02; F(l) -2.58 -1.76 3.26; F(l) 3.59 1.25 3.16; F(l) -2.41 2.91 2.58"}}, "doubts": ["The barrier to getting through the layer from the gas has no estimate here, and may be what limits this step."], "run_times": ["a search for a fragment's layers with the learned potential PET-MAD (100 atoms): 1,724 s on 16 vCPUs (AMD EPYC).", "anneals by molecular dynamics, and relaxations with a learned potential, and not DFT (80 atoms): 136 s on one shared H100.", "relaxations with a learned potential, and not DFT (80 atoms): 2 s on one shared H100.", "rev-vdW-DF2 relaxation of a slab in our DFT code, 4 runs (80 atoms): 126 to 213 s each on 16 vCPUs (AMD EPYC).", "rev-vdW-DF2 single point on a slab in our DFT code, with a search for lower electronic states, 3 runs (80 to 86 atoms): 33 to 281 s each on 16 vCPUs (AMD EPYC).", "a search for a fragment's poses with the learned potential PET-MAD (70 atoms): 112 s on 16 vCPUs (AMD EPYC).", "a search for a step's saddles with the learned potential PET-MAD, 2 runs (70 to 86 atoms): 804 to 1,169 s each on 16 vCPUs (AMD EPYC).", "a search for a fragment's poses among spectators with the learned potential PET-MAD (86 atoms): 334 s on 16 vCPUs (AMD EPYC).", "rev-vdW-DF2 search for a saddle and its ends in our DFT code, with the learned potential PET-MAD choosing the steps (86 atoms): 759 s on 16 vCPUs (AMD EPYC).", "r²SCAN+rVV10 single point on a slab in our DFT code, with a search for lower electronic states, 2 runs (80 to 86 atoms): 118 to 494 s each on 16 vCPUs (AMD EPYC, Intel Xeon).", "optB88-vdW single point on a slab in our DFT code, with a search for lower electronic states, 2 runs (80 to 86 atoms): 39 to 63 s each on 16 vCPUs (AMD EPYC).", "RPBE single point on a slab in our DFT code, with a search for lower electronic states, 2 runs (80 to 86 atoms): 34 to 120 s each on 16 vCPUs (AMD EPYC, Intel Xeon).", "rev-vdW-DF2 force constants of an adsorbate by finite differences in our DFT code (86 atoms): 1,984 s on 16 vCPUs (Intel Xeon)."]}